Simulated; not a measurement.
{"formula": "(H3O)Br·2H2O", "space_group": "P1", "property": "relaxed structure and formation energy", "method": {"name": "r²SCAN+rVV10", "program": "dft", "known_error": "On molecular and organic crystals with hydrogen in our tests, none with a Hubbard U, it put 14 formation energies 0.1 eV per atom below their measured enthalpies, and made volumes 5% too small, on average. Its competing phases and elements may have used any of our builds. Put on one zero, their energies agreed within 0.13 meV per atom in nine of ten, but about one magnetic run in fifty ended in another state."}, "notes": ["The hull is built from a list of measured and predicted phases of these elements, in the same method. Most of those were relaxed by a learned potential and then loosely by DFT, which in a few left the potential's cell as it was.", "The formation energy leaves out zero-point energy, which matters with so much hydrogen.", "The cohesive energy is relative to free atoms, and not to free molecules.", "A label such as O1 counts that element's sites, in the structure's order.", "In a crystal of molecules, the gap in r²SCAN+rVV10 was typically 35 to 45% narrower than by G₀W₀ in our tests."], "caution": "Some of these results are doubtful; see the notes after them.", "values": {"formation_energy_eV_per_atom": -0.957, "energy_above_hull_meV_per_atom": 21, "cohesive_energy_eV_per_atom": 3.36, "band_gap_eV": 4.51, "gap_is_direct": true, "least_direct_gap_eV": 4.51, "density_g_per_cm3": 1.99, "volume_Å3_per_atom": 10.24, "magnetic_order": "none", "dimensions_of_bonding": 0, "is_polar": true, "nearest_neighbours_Å": {"O–H": 0.98, "H–Br": 2.05}, "neighbours": {"O1, O2, O5 and O6": "2 H at 0.98 to 0.99 Å (106 to 109° apart)", "O3 and O4": "3 H at 0.99 to 1.06 Å", "H1 and H5": "1 O at 1.03 to 1.06 Å, facing 1 O at 1.43 to 1.48 Å (O–H···O 171 to 172°)", "H2, H7, H11 and H14": "1 O at 0.99 to 1.02 Å, facing 1 O at 1.53 to 1.69 Å (O–H···O 160 to 172°)", "H3, H6, H8, H10 and H12": "1 O at 0.98 to 0.99 Å, facing 1 Br at 2.26 to 2.45 Å (O–H···Br 154 to 164°)", "H4 and H13": "1 O at 0.99 to 1.02 Å, facing 1 Br at 2.05 to 2.22 Å (O–H···Br 165 to 173°)", "H9": "1 O at 0.98 Å, facing 1 O at 1.83 Å (O–H···O 158°)", "Br1": "1 H at 2.05 Å", "Br2": "3 H (1 at 2.22, 1 at 2.28 and 1 at 2.31 Å)"}, "lowest_mixture_of_other_formulas": [{"formula": "(H3O)Br·3H2O", "space_group": "P2_1", "share_of_atoms": 0.636, "formation_energy_eV_per_atom": -0.999, "structure_is_from": "the Materials Project"}, {"formula": "(H3O)Br·H2O", "space_group": "P2_1/c", "share_of_atoms": 0.364, "formation_energy_eV_per_atom": -0.928, "structure_is_from": "the Materials Project"}], "energy_above_that_mixture_meV_per_atom": 16}, "measured": ["Measured on HBr(H2O)3 (Aea2): density 2.06 g/cm³ (single crystal, 211 K, X-ray density, X-ray diffraction)."], "structure": {"cell": {"a": 6.56, "b": 6.328, "c": 5.912, "alpha": 73.97, "beta": 89.39, "gamma": 73.37}, "sites": [["O", "1a", 0, 0, 0], ["O", "1a", -0.0438, 0.9881, 0.56], ["O", "1a", 0.3734, 0.7309, 0.0796], ["O", "1a", 0.3386, -0.037, 0.4797], ["O", "1a", 0.5844, 0.9997, 0.0839], ["O", "1a", 0.7234, 0.696, 0.6014], ["H", "1a", 0.2175, 0.8355, 0.0603], ["H", "1a", 0.1961, 0.9362, 0.5283], ["H", "1a", 0.3929, 0.6045, 0.2282], ["H", "1a", 0.3471, 0.1126, 0.5056], ["H", "1a", 0.4749, 0.8329, 0.0862], ["H", "1a", 0.522, 0.1413, 0.9568], ["H", "1a", 0.4755, 0.8361, 0.5456], ["H", "1a", 0.7707, 0.5959, 0.4991], ["H", "1a", 0.738, 0.9588, 0.0666], ["H", "1a", 0.7611, 0.599, 0.7655], ["H", "1a", 0.8749, 0.8778, 0.5619], ["H", "1a", 0.8898, 0.1314, 0.4354], ["H", "1a", 0.9842, 0.1506, 0.0268], ["H", "1a", 0.973, 0.0243, 0.8291], ["Br", "1a", 0.3695, 0.3947, 0.5991], ["Br", "1a", 0.894, 0.4607, 0.1561]], "relaxed_in": "r²SCAN+rVV10", "before_relaxation": {"source": "a calculated one from the Alexandria database", "space_group": "P1", "cell": {"a": 6.491, "b": 6.696, "c": 6.811, "alpha": 67.17, "beta": 89.04, "gamma": 77.58}, "sites": [["O", "1a", 0, 0, 0], ["O", "1a", 0.0151, 0.9977, 0.5984], ["O", "1a", 0.3662, 0.7353, 0.1341], ["O", "1a", 0.4035, 0.0018, 0.5438], ["O", "1a", 0.5919, 0.9972, 0.0967], ["O", "1a", 0.7449, 0.7078, 0.6799], ["H", "1a", 0.2134, 0.8309, 0.0935], ["H", "1a", 0.2548, 0.9706, 0.578], ["H", "1a", 0.3784, 0.6214, 0.2844], ["H", "1a", 0.4138, 0.1428, 0.5643], ["H", "1a", 0.475, 0.8455, 0.1193], ["H", "1a", 0.5293, 0.1429, 0.9818], ["H", "1a", 0.5354, 0.8729, 0.6181], ["H", "1a", 0.7141, 0.5981, 0.6274], ["H", "1a", 0.7453, 0.9661, 0.072], ["H", "1a", 0.7864, 0.6177, 0.8371], ["H", "1a", 0.9413, 0.8792, 0.6076], ["H", "1a", 0.9581, 0.129, 0.4621], ["H", "1a", 0.9925, 0.1411, 0.0224], ["H", "1a", 0.9943, 0.0334, 0.8439], ["Br", "1a", 0.4221, 0.417, 0.6298], ["Br", "1a", 0.9341, 0.4071, 0.1501]]}}, "notes_on_the_results": {"notes": ["DFT reaches this structure both by itself and after a learned potential has taken the relaxation's first steps. No distortion of lower symmetry was looked for, except any that an order of spins or orbitals brings, so the crystal may be unstable against one.", "The crystal's relaxation moved far from the starting structure.", "The strongest bonds, judged by their lengths, form separate H₃O and H₂O groups and single Br atoms, and the shortest contact between those is O–H at 1.43 Å. Between atoms other than H it is O–O at 2.49 Å.", "The formation energy is relative to O₂ molecules, H₂ molecules and solid Br₂.", "The crystal lies 21 meV per atom above another structure of this formula, one from the Materials Project in space group Cc, made of separate Br, H₂O and H₅O₂ groups. That structure has a formation energy of −0.978 eV per atom and 9.3 Å³ per atom, and is listed with 22 atoms in its primitive cell. On its own mesh of k-points, that structure's gap is 4.8 eV in r²SCAN+rVV10.", "No moments survive from a start with parallel spins.", "The band gap is direct, at Γ."]}, "run_times": {"relaxation_and_ground_state": ["The learned potential PET-MAD, first guess at the structure, which DFT may not use (22 atoms): 33 s on 4 vCPUs (AMD EPYC).", "r²SCAN+rVV10 single point, 2 runs (22 atoms, spin-polarised): 8 s (48 k-points) and 11 s (36 k-points) on 16 vCPUs (Intel Xeon).", "r²SCAN+rVV10 relaxation, 4 runs (22 atoms): from 9 s (36 k-points, 2 steps) to 24 s (48 k-points, 13 steps) on 16 vCPUs (Intel Xeon), summing to 61 s.", "r²SCAN+rVV10 single point with band energies, 2 runs (22 atoms, 48 k-points): 7 s (bands at 7 k-points) and 10 s (bands at 154 k-points) on 16 vCPUs (Intel Xeon).", "Together these used 28 vCPU-minutes."]}}